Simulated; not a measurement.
{"formula": "Rb2CaEuSb2", "space_group": "P-4m2", "property": "lattice thermal conductivity", "of": {"temperature_K": 300}, "method": {"name": "the phonons' Boltzmann equation with three-phonon, four-phonon and isotope scattering but none by spins, and wave-like tunnelling between branches, on forces from r²SCAN+rVV10", "program": "The DFT code, phono3py 4.13 and FourPhonon 1.3, with our own scripts for the force constants", "known_error": "In our test of r²SCAN near 300 K on 44 crystals that are bonded in three dimensions, it lay typically 13% above single crystals' measured values and 50% above polycrystals', and one in ten was off by a factor of 2. None of those was a metal or a magnet, or held hydrogen."}, "notes": ["The crystal is taken as perfectly ordered, and any mixing of its elements on one kind of site, as in a solid solution, would usually lower the conductivity, and greatly if their masses differ widely.", "The conductivity is a mean over directions, for the perfect lattice as it is at 0 K, whether or not that survives to this temperature.", "The force constants were fitted to the forces in 76 randomly displaced supercells, with Born charges found by perturbation theory with PBEsol+U, on the crystal as relaxed in that, with a U of 8.8 eV on Eu.", "The forces are those of the antiferromagnetic state that was calculated, at 0 K. Heat that the spins carry is left out, and so is their scattering of phonons. That scattering would lower the lattice's part, above all where the spins are disordered. In our test at 300 K, MnF₂, MnO and MnTe, and NiO and Fe₂O₃ with a U, came out at 0.7 to 1.4 times their measured conductivities, but Cr₂O₃ at 3.4 times.", "The strongest bonds set the cubic forces' share, which says little of a loosely held atom.", "The carriers' medians are weighted by the heat that each mode carries, and that of the free path needn't be the product of the other two. These medians follow whichever modes still carry the heat, so more scattering can raise them.", "Branches are counted from the lowest at each wavevector.", "The phonons' mesh has 2,025 wavevectors, and a listed mode's share of the heat is that of all its equivalent wavevectors together. The modes nearest Γ also stand for the longer waves that the mesh misses, so their shares, and those of the lowest frequencies, depend on the mesh. The four-phonon rates are sampled at random, so the lifetime and share of a mode that is scattered mostly that way can be far off.", "Tunnelling between branches is in the conductivity, and is left out of the shares of the heat and of the medians.", "The heat capacity and the diffusivity too are the vibrations' alone.", "Wavevectors q are in the reciprocal axes of the conventional cell.", "The values leave out spin–orbit coupling.", "The remaining notes are on the crystal's structure and ground state.", "r²SCAN can make the volume of a compound of divalent Eu 5% too small.", "r²SCAN puts europium's filled 4f states too high, so the real gap may be much wider than r²SCAN's.", "The ground state's two gaps alone don't show whether spin–orbit coupling has inverted the bands.", "With spin–orbit coupling a gap in r²SCAN+rVV10 is usually too narrow, unless the bands are inverted, so it needn't be nearer the real one than the gap without.", "r²SCAN+rVV10 can choose the wrong magnetic order, or give one to a crystal that really has none."], "caution": "Some of these results are doubtful; see the notes after them.", "structure": {"cell": {"a": 5.425, "c": 8.496}, "sites": [["Rb", "2g", 0, 0.5, 0.3666], ["Ca", "1a", 0, 0, 0], ["Eu", "1b", 0.5, 0.5, 0], ["Sb", "2g", 0, 0.5, 0.7996]], "relaxed_in": "r²SCAN+rVV10", "starting_structure": "a calculated one from the Open Quantum Materials Database"}, "values": {"conductivity_W_per_m_K": 1.0, "conductivity_by_axis_W_per_m_K": {"a": 1.2, "b": 1.2, "c": 0.79}, "isotopically_pure_conductivity_W_per_m_K": 1.0, "conductivity_in_100_nm_grains_W_per_m_K": 0.75, "conductivity_by_axis_within_one_100_nm_grain_W_per_m_K": {"a": 0.84, "b": 0.84, "c": 0.56}, "frequency_below_which_heat_is_carried_in_100_nm_grains_cm-1": {"50%": 30, "90%": 94}, "percent_of_heat_by_the_lowest_three_branches_in_100_nm_grains": 66, "lattice_thermal_diffusivity_mm2_per_s": 1.1, "isochoric_heat_capacity_MJ_per_m3_K": 0.98, "heat_carriers": {"median_free_path_nm": 23, "median_speed_km_per_s": 1.5, "median_lifetime_ps": 14, "percent_of_heat_capacity_that_carries_half_the_heat": 1.2}, "frequency_below_which_heat_is_carried_cm-1": {"50%": 24, "90%": 77}, "percent_of_heat_by_frequency_cm-1": {"0 to 20": 42, "20 to 40": 31, "40 to 60": 11, "60 to 80": 6, "80 to 100": 3, "100 to 120": 3, "over 120": 3}, "percent_of_heat_by_branch": {"1": 23, "2": 30, "3": 21, "4": 4, "5": 2, "6": 2, "7 to 18": 18}, "modes_that_carry_the_most_heat": [{"branch": 3, "at": "q = (1/15, 0, 0)", "equivalent_wavevectors": 4, "frequency_cm-1": 12, "speed_km_per_s": 2.9, "lifetime_ps": 83, "percent_of_heat": 4.3}, {"branch": 2, "at": "q = (1/15, 0, 1/9)", "equivalent_wavevectors": 8, "frequency_cm-1": 9, "speed_km_per_s": 1.5, "lifetime_ps": 160, "percent_of_heat": 4.0}, {"branch": 2, "at": "q = (1/15, 1/15, 1/9)", "equivalent_wavevectors": 8, "frequency_cm-1": 12, "speed_km_per_s": 1.8, "lifetime_ps": 83, "percent_of_heat": 2.6}, {"branch": 2, "at": "q = (1/15, 1/15, 0)", "equivalent_wavevectors": 4, "frequency_cm-1": 11, "speed_km_per_s": 1.9, "lifetime_ps": 140, "percent_of_heat": 2.6}, {"branch": 3, "at": "q = (1/15, 0, 1/9)", "equivalent_wavevectors": 8, "frequency_cm-1": 16, "speed_km_per_s": 2.7, "lifetime_ps": 33, "percent_of_heat": 2.5}, {"branch": 3, "at": "q = (0, 0, 1/9)", "equivalent_wavevectors": 2, "frequency_cm-1": 12, "speed_km_per_s": 2.7, "lifetime_ps": 90, "percent_of_heat": 2.2}, {"branch": 2, "at": "q = (2/15, 1/15, 1/9)", "equivalent_wavevectors": 16, "frequency_cm-1": 18, "speed_km_per_s": 1.8, "lifetime_ps": 36, "percent_of_heat": 1.8}, {"branch": 3, "at": "q = (1/15, 1/15, 0)", "equivalent_wavevectors": 4, "frequency_cm-1": 17, "speed_km_per_s": 2.8, "lifetime_ps": 34, "percent_of_heat": 1.3}], "heat_capacity_weighted_anharmonic_linewidth_percent_of_frequency": 3.2, "cubic_forces_at_classical_thermal_displacements_percent_of_harmonic": 22, "four_phonon_percent_of_heat_carrying_phonons_scattering": 18, "tunnelling_percent_of_conductivity": 5}, "ground_state": {"method": "r²SCAN+rVV10", "program": "dft", "energy_above_hull_meV_per_atom": 13, "magnetic_order": "antiferromagnetic"}, "notes_on_the_results": {"notes": ["The conductivity would be 24% higher without four-phonon scattering, and unchanged in the relaxation-time approximation.", "Our own correction for the longest sound waves, which phono3py's mesh samples poorly, gives 10% of the conductivity.", "The grains' walls are taken to scatter every phonon. The conductivity in grains includes 0.05 W/(m K) of tunnelling, which was calculated again with the walls' scattering added to the modes' widths. The values by axis within one grain include tunnelling.", "Tunnelling isn't calculated again for the mean values without four-phonon scattering and with one isotope of each element, but is held at 0.05 W/(m K).", "By the fitted force constants, the lowest optical mode at Γ is 44 cm⁻¹, moving the atoms mostly perpendicular to c, with 72% of its kinetic energy on Rb, 15% on Sb and 11% on Eu; and the lowest mode of the waves that double the cell, at Z, is 17 cm⁻¹, moving the atoms mostly perpendicular to c, with 50% of its kinetic energy on Sb, 32% on Eu and 10% on Rb. Under 40 cm⁻¹ the fit can be off by tens of cm⁻¹, and can hide a weak instability. A mode can be low because its atoms are heavy, so these shares needn't show which atom is held most loosely.", "A separate calculation of its harmonic spectrum, by frozen waves, found no imaginary mode at its own wavevectors."]}, "run_times": {"this_property": ["Drawing of randomly displaced supercells: 1 s on 4 vCPUs (AMD EPYC).", "r²SCAN+rVV10 single point, 80 runs (spin-polarised): from 16 s (36 atoms, 6 k-points) to 2.4 min (60 atoms, 6 k-points) on 16 vCPUs, summing to 77 min.", "PBEsol+U single point (12 atoms, 3×3×3 k-mesh, spin-polarised): 18 s on 4 vCPUs (Intel Xeon).", "PBEsol+U relaxation (12 atoms, 3×3×3 k-mesh, spin-polarised, 6 steps): 61 s on 4 vCPUs (Intel Xeon).", "PBEsol+U relaxation (12 atoms, 75 k-points, spin-polarised, 2 steps): 6 s on 16 vCPUs (AMD EPYC).", "PBEsol+U single point with band energies (12 atoms, 75 k-points, bands at 41 k-points, spin-polarised): 44 s on 16 vCPUs (Intel Xeon).", "PBEsol+U single point with band energies, 2 runs (12 atoms, 75 k-points, spin-polarised): 62 s (bands at 12 k-points) and 67 s (bands at 16 k-points) on 4 vCPUs (Intel Xeon).", "PBEsol+U DFPT permittivity and Born charges with their ground state (12 atoms, 75 k-points, further k-points of its own for the field's response, spin-polarised): 2.0 min on 16 vCPUs (Intel Xeon).", "phono3py and FourPhonon, phonon Boltzmann transport with three-phonon scattering and randomly sampled four-phonon processes, after a fit of force constants to given forces (6 atoms, 2,025 three-phonon q-points): 4.2 min on 16 vCPUs (AMD EPYC).", "Together these used 23 vCPU-hours."]}}